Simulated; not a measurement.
{"formula": "MoCo3", "space_group": "P6_3/mmc", "property": "electric field gradients and quadrupole couplings", "method": {"name": "r²SCAN", "program": "dft", "known_error": "In our tests on 74 crystals, none a known magnet or with a U, 83 quadrupole couplings lay typically 10% from the measured ones, but small ones can be far off, and in four salts with nearly degenerate d orbitals Fe's Mössbauer splittings were mostly 1.6 to 3 times too large."}, "notes": ["The gradients are for atoms at rest. Vzz is the tensor's principal value of largest size. A coupling is the size of eQVzz/h, for the isotope's tabulated quadrupole moment Q (Stone, IAEA, INDC(NDS)-0833, 2021).", "The remaining notes are on the crystal's structure and ground state.", "r²SCAN puts the magnetic metals Cr, Fe and Co too low in energy beside many of their compounds, so one that has been made can seem unstable, most of all where that element is among its competing phases.", "A non-collinear magnetic order, of which none was calculated, may be lower.", "r²SCAN can give a metal moments that are too large, or that the real one lacks, and can choose the wrong order."], "caution": "Some of these results are doubtful; see the notes after them.", "values": {"sites": {"Mo": {"Vzz_1e21_V_per_m2": 3.48, "asymmetry": 0.94, "isotope": "95Mo", "quadrupole_coupling_size_MHz": 1.85, "highest_NQR_line_MHz": 0.494}, "Co": {"Vzz_1e21_V_per_m2": 3.38, "asymmetry": 0.55, "Vzz_axis": "at right angles to c (towards a neighbouring Mo)", "isotope": "59Co", "quadrupole_coupling_size_MHz": 34.3, "highest_NQR_line_MHz": 7.13}}}, "structure": {"cell": {"a": 5.076, "c": 4.132}, "sites": [["Mo", "2c", "1/3", "2/3", 0.25], ["Co", "6h", 0.8374, 0.6748, 0.25]], "relaxed_in": "r²SCAN", "starting_structure": "a measured one from the Crystallography Open Database"}, "ground_state": {"method": "r²SCAN", "program": "dft", "energy_above_hull_meV_per_atom": 102, "magnetic_order": "antiferromagnetic"}, "notes_on_the_results": {"notes": ["By Löwdin's projections, Co's d orbitals hold 7.80 electrons, and dxy + dx²−y² − (dxz + dyz)/2 − dz² is +0.09, with z along the axis of Vzz. These counts move charge from anions to cations, so they compare only between sites with like neighbours, and to about 0.03 electron. A positive imbalance makes Vzz more positive, but uneven p orbitals, which aren't counted, often outweigh it.", "At Mo, a coarser mesh of k-points may change the gradient by up to a quarter, or by 0.04 × 10²¹ V/m² where it is small.", "The gradients are those of the magnetic state, whose order, uneven filling of the orbitals or slight distortion can give a site a gradient or an asymmetry that the structure's symmetry forbids. Where it makes a site's atoms differ, the largest is given. Vzz runs from +0.75 to +3.38 at Co. An NQR line leaves out the hyperfine field of that order, which would split it.", "Where the asymmetry is near 1, Vzz's sign and axis say little.", "The remaining notes are on the crystal's structure and ground state.", "In its magnetic order, a distortion strains the crystal by up to 0.9% and shifts atoms by up to 0.01 Å, which is averaged out in the structure that is given."]}, "run_times": {"this_property": ["r²SCAN single point with electric field gradients, 2 runs (16 atoms, spin-polarised): 37 s (448 k-points) and 2.2 min (990 k-points) on 16 vCPUs (Intel Xeon).", "r²SCAN single point (16 atoms, 448 k-points, spin-polarised): 65 s on 16 vCPUs (Intel Xeon).", "Together these used 62 vCPU-minutes."]}}